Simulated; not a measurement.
{"formula": "Pd8TeSe2", "space_group": "C2/m", "property": "orbital make-up of the electronic states", "method": {"name": "r²SCAN, with Löwdin's projections of the states", "program": "our DFT code", "known_error": "In our tests on 61 crystals, our DFT code and VASP agreed within 0.05 eV on a centre and 1 point on a share nine times in ten, but another choice of orbitals often changes a share by 10 to 60% of itself, and typically moves a centre by 0.1 eV, or by 0.3 for an early metal's d and 0.7 for a metal's p."}, "notes": ["Our DFT code projects the states on free atoms' orbitals, made orthogonal by Löwdin's method, and our own script averages over energy, so counts and shares are approximate.", "A shell's centre is the mean energy of the middle 80% of its filled states, over all its element's atoms, and its marks are the means around their 10% and 90% points. Its count includes its share of the bonds, so a formally empty shell has one too.", "Energies are from the Fermi level, and states are counted down to −12 eV, or −17 for Te 5s, Te 5p and Se 4p. A shell may have gaps between its marks, so its centre is a mean and needn't be a level. Weight in a distant band can pull a mark far out, and the centre too.", "Densities of states are of both spins, and are converged to about 5%, except beside narrow peaks and in dips. Those at the Fermi level are averaged over about 0.1 eV, so beside a steep edge they take in its tail.", "The rest of the states lies in shells that aren't named, such as most elements' outer s, or in no orbital, as between the atoms. Most metals' empty p shells aren't projected on, so their neighbours' counts and shares take in part of that weight.", "These states are calculated without spin–orbit coupling, which would split Se 4p and Te 5p."], "structure": {"cell": {"a": 7.756, "b": 10.897, "c": 4.488, "beta": 103.21}, "sites": [["Pd", "4g", 0, 0.2482, 0], ["Pd", "4i", 0.3479, 0, 0.1017], ["Pd", "8j", 0.1863, 0.1312, 0.573], ["Te", "2a", 0, 0, 0], ["Se", "4h", 0, 0.3412, 0.5]], "relaxed_in": "r²SCAN", "starting_structure": "a calculated one from the Alexandria database"}, "values": {"filled_shells": {"Pd 4d": {"electrons_per_atom": 9.3, "centre_eV": -2.71, "lower_mark_eV": -4.9, "upper_mark_eV": -1.1}, "Te 5s": {"electrons_per_atom": 1.8, "centre_eV": -12.43, "lower_mark_eV": -13.1, "upper_mark_eV": -4.0}, "Te 5p": {"electrons_per_atom": 3.9, "centre_eV": -5.03, "lower_mark_eV": -6.6, "upper_mark_eV": -0.9}, "Se 4p": {"electrons_per_atom": 4.2, "centre_eV": -5.54, "lower_mark_eV": -7.0, "upper_mark_eV": -1.1}}, "states_at_the_fermi_level_per_eV_per_atom": 0.54, "mean_states_per_eV_per_atom_in_ranges_from_the_fermi_level": {"−1.5 to 0 eV": 0.95, "−0.3 to 0 eV": 0.58, "0 to 0.3 eV": 0.47, "0 to 1.5 eV": 0.38}, "shares_at_the_fermi_level_percent": {"Pd 4d": 58, "Se 4p": 19, "Te 5p": 8, "Te 5s": 2, "the rest": 13}, "states_at_the_fermi_level_per_eV_per_atom_of_its_element": {"Pd 4d": 0.43, "Te 5s": 0.093, "Te 5p": 0.47, "Se 4p": 0.58}}, "ground_state": {"method": "r²SCAN", "program": "our DFT code", "energy_above_hull_meV_per_atom": 81, "magnetic_order": "none"}, "notes_on_the_results": {"notes": ["Within 1.5 eV of the Fermi level the density of states, per eV and atom and averaged over about 0.1 eV, is highest (1.74) at the lower end of that range. Within 1.5 eV of the Fermi level it is lowest (0.15) at +1.45 eV."]}, "run_times": {"this_property": ["Our DFT code, r²SCAN single point with density of states (11 atoms, 288 k-points, 1,815-point k-mesh for the density of states): 1.8 min on 16 vCPUs (Intel Xeon)."]}}